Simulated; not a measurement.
{"formula": "Ba4Pt2I", "space_group": "R-3m", "property": "Bader charges", "method": {"name": "r²SCAN+rVV10, with Bader's analysis of the density", "program": "our DFT code", "known_error": "In our tests on over 100 crystals, our DFT code's and VASP's mean charges of an element differed by 0.01 e in the median, and by about 0.3 e at most, in perchlorates, where our DFT code's match a calculation with all the electrons."}, "notes": ["Sites are numbered by element in the order of the structure's list, and are given only where an element's atoms differ by 0.05 e or more.", "A Bader charge is not an oxidation state: in a salt it's usually smaller, and in an alloy it also counts how the atoms share the space.", "Our own script averages the atoms' charges, and gives any maximum of the density on a bond between two like atoms of a non-metal or metalloid to those atoms.", "Electrons between the atoms, as in an electride, count as an atom's unless the density has a maximum there.", "The values leave out spin–orbit coupling."], "structure": {"cell": {"a": 4.55, "c": 47.538}, "sites": [["Ba", "6c", 0, 0, 0.1246], ["Ba", "6c", 0, 0, 0.2798], ["Pt", "6c", 0, 0, 0.4225], ["I", "3a", 0, 0, 0]], "relaxed_in": "r²SCAN+rVV10", "starting_structure": "a calculated one from the Alexandria database"}, "values": {"mean_charges_e": {"Ba": 1.06, "Pt": -1.7, "I": -0.83}, "charges_of_unlike_sites_e": {"Ba1": 0.85, "Ba2": 1.26}, "mean_basin_volumes_Å3": {"Ba": 36.9, "Pt": 42.4, "I": 51.9}}, "ground_state": {"method": "r²SCAN+rVV10", "program": "our DFT code", "energy_above_hull_meV_per_atom": 0, "magnetic_order": "none"}, "run_times": {"this_property": ["Our DFT code, r²SCAN+rVV10 single point with Bader charges (7 atoms, 392 k-points): 40 s on 4 vCPUs (Intel Xeon)."]}}